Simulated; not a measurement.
{"material": "amorphous In₆₅Ga₂₃Ge₁₂ oxide", "family": "amorphous oxide semiconductors", "design": {"base": "In", "second": "Ge", "second_percent": 12, "third": "Ga", "third_percent": 23, "fourth": null, "fourth_percent": 0}, "nominal_atomic_percent": {"Ga": 8.98, "Ge": 4.69, "In": 25.39, "O": 60.94}, "method": "One cell of this glass, which learned potentials quenched from the melt and DFT then relaxed. One cell's values scatter about the glass's. Springs kept the hot anions from pairing. So fast a quench leaves more disorder than a real glass has, and the composition may really crystallise or unmix. VASP then calculated the cells in r²SCAN+rVV10 at one k-point, without spin. A cell counts as relaxed if no force is over 0.15 eV/Å. A learned potential proposes how the ions follow a strain or a field, and directions in which it slides are pinned. That can leave one cell's modulus a fifth too high. The moduli are Voigt's averages, an upper bound. Neighbours are counted within 1.32 times the cation's usual distance to its three nearest anions, and their means are over the cations. The mean bond length averages each kind of bond's median. The formation energy is from the elements' crystals and molecules, whose runs had their own cutoff and k-meshes, with no correction. The electrons' responses are plain r²SCAN's. ε∞ is from our DFT code, by perturbation theory on a 3×3×3 mesh, with the cells as VASP had relaxed them. The ions' part of κ is VASP's, with Born charges from a finite field at one k-point. The spectrum is VASP's, of independent electrons on a 3×3×3 mesh, with the empty bands raised by HSE06's shift. Tauc's line is fitted where α is 30,000 to 200,000 per cm, and no gap is given where it ends well below the cells' lowest transitions. The index is at 633 nm, from our DFT code's ε∞, with that spectrum's dispersion.", "check_against_measurements": {"summary": "Against measurements on dense films and bulk glasses of oxides and oxynitrides, this method's mean error, and its root-mean-square error in a change, were: density 1% low and 5% (45 cases); Young's modulus 18% low and 21% (29 cases); index 1% high and 3% (34 cases); dielectric constant κ 3% low and 37% (76 cases); Tauc gap 13% low and 23% (31 cases, and 1 with no value). Over amorphous materials of all sorts, they were 1% high and 2% for 50 bond lengths, and 1% high and 13% for 53 coordination numbers. No formation energy or thermal conductivity was compared. Those cases had ε∞ from VASP's finite field at one k-point, so the index and κ with our DFT code's ε∞ haven't been compared with measurements.", "properties": {"density": {"bar": "met", "least_change_taken_as_resolved": "12%"}, "Young's modulus": {"bar": "missed, with an error in a change of 21% (23% among films), against a bar of 11% and 64% for predicting no change", "least_change_taken_as_resolved": "26%"}, "refractive index": {"bar": "missed, with an error in a change of 4.1% among films, against a bar of 3.5% and 19% for predicting no change", "least_change_taken_as_resolved": "7%"}, "dielectric constant κ": {"bar": "missed, with an error in a change of 37% (45% among films), against a bar of 15% and 90% for predicting no change", "least_change_taken_as_resolved": "57%"}, "mean bond length": {"bar": "missed, with an error in a change of 2.7% among films, against a bar of 2% and 22% for predicting no change", "least_change_taken_as_resolved": "4%"}, "mean coordination number": {"bar": "missed, with an error in a change of 13% (15% among films), against a bar of 10% and 69% for predicting no change", "least_change_taken_as_resolved": "17%"}}}, "atoms_in_the_cell": {"Ga": 9, "Ge": 5, "In": 25, "O": 61}, "density_g_per_cm3": 6.197, "youngs_modulus_gpa": 108.434, "mean_coordination": 5.256, "mean_bond_length_angstrom": 2.07, "formation_energy_ev_per_atom": -1.822, "static_dielectric_constant": 13.48, "refractive_index": 2.08, "bulk_modulus_gpa": 102.03, "shear_modulus_gpa": 40.984, "electronic_dielectric_constant": 4.103, "hse06_gap_between_levels_at_gamma_ev": 2.129, "failures": [], "structure_from_the_learned_potential": {"cubic_cell_side_angstrom": 10.929, "positions_angstrom": {"Ga": [[9.068, 2.992, 7.405], [3.221, 3.498, 6.327], [3.446, 0.297, 9.584], [6.635, 3.208, 1.613], [0.413, 5.389, 0.425], [8.995, 0.92, 4.769], [9.366, 4.896, 2.665], [6.049, 0.158, 4.104], [6.688, 0.296, 9.36]], "Ge": [[4.119, 8.069, 8.668], [10.446, 9.127, 5.83], [6.242, 2.64, 6.144], [1.641, 2.543, 0.543], [1.19, 1.534, 7.514]], "In": [[2.97, 4.563, 2.908], [5.93, 5.143, 3.625], [5.296, 9.736, 6.595], [9.546, 10.6, 8.335], [6.941, 5.884, 6.706], [10.324, 5.629, 5.872], [0.579, 7.364, 3.247], [4.697, 7.876, 3.836], [2.183, 5.091, 8.803], [0.544, 2.65, 4.313], [10.628, 7.336, 8.782], [2.503, 10.501, 4.909], [7.35, 8.341, 8.976], [5.256, 5.57, 10.875], [9.411, 2.38, 10.824], [7.954, 8.34, 4.0], [2.787, 6.735, 6.063], [3.72, 0.102, 1.623], [0.285, 10.808, 2.097], [5.74, 8.288, 0.909], [7.633, 10.802, 1.536], [9.344, 8.132, 0.826], [5.396, 3.248, 8.967], [2.424, 8.001, 0.603], [8.134, 5.324, 9.641]], "O": [[0.624, 9.365, 4.48], [9.549, 6.828, 2.624], [1.864, 3.146, 7.581], [9.366, 8.897, 9.617], [9.792, 6.383, 10.626], [4.505, 0.277, 5.251], [6.666, 6.769, 4.738], [4.653, 2.481, 6.961], [1.369, 6.67, 10.217], [4.253, 7.501, 10.353], [0.081, 9.031, 7.48], [3.999, 8.811, 2.104], [4.292, 9.814, 8.473], [7.063, 10.148, 7.858], [6.615, 3.947, 10.835], [3.032, 9.957, 10.887], [4.979, 3.654, 2.428], [1.723, 3.075, 2.205], [7.488, 8.584, 1.992], [2.428, 3.544, 4.704], [7.873, 1.913, 1.294], [5.145, 1.24, 9.518], [8.401, 0.829, 9.7], [1.029, 6.671, 5.083], [9.25, 3.656, 9.181], [5.288, 6.418, 1.9], [6.566, 9.855, 10.672], [9.436, 7.746, 5.345], [10.53, 4.555, 4.039], [1.235, 3.924, 10.438], [8.677, 4.659, 6.548], [9.353, 10.492, 6.1], [10.058, 4.17, 1.133], [8.005, 10.618, 3.705], [1.368, 1.083, 5.807], [6.317, 5.066, 8.517], [8.444, 6.847, 8.033], [6.941, 1.592, 4.933], [7.228, 2.411, 7.584], [3.883, 4.407, 9.902], [0.455, 5.753, 7.691], [10.321, 1.19, 3.449], [5.581, 7.728, 7.659], [9.531, 10.163, 1.157], [2.659, 7.443, 8.052], [2.061, 0.406, 8.45], [6.025, 4.255, 5.535], [7.627, 4.375, 2.719], [3.515, 5.126, 7.087], [2.181, 0.222, 2.953], [10.476, 1.541, 8.131], [0.284, 1.41, 0.47], [6.109, 9.252, 4.667], [6.958, 6.968, 10.555], [5.638, 0.374, 2.315], [3.507, 8.653, 5.456], [0.71, 8.672, 1.619], [3.102, 1.641, 0.172], [1.682, 6.038, 1.877], [9.688, 2.356, 5.733], [3.877, 5.998, 4.224]]}}, "structure_relaxed_by_dft": {"cubic_cell_side_angstrom": 10.903, "positions_angstrom": {"Ga": [[9.055, 2.983, 7.39], [3.234, 3.489, 6.306], [3.43, 0.299, 9.559], [6.617, 3.177, 1.621], [0.419, 5.366, 0.427], [8.98, 0.931, 4.752], [9.34, 4.886, 2.669], [6.058, 0.169, 4.074], [6.676, 0.305, 9.325]], "Ge": [[4.101, 8.055, 8.633], [10.434, 9.109, 5.807], [6.233, 2.624, 6.136], [1.63, 2.521, 0.538], [1.178, 1.533, 7.495]], "In": [[2.98, 4.541, 2.885], [5.904, 5.132, 3.626], [5.288, 9.738, 6.569], [9.522, 10.575, 8.312], [6.897, 5.885, 6.701], [10.27, 5.631, 5.878], [0.586, 7.331, 3.243], [4.689, 7.867, 3.833], [2.175, 5.058, 8.778], [0.554, 2.657, 4.293], [10.635, 7.333, 8.772], [2.503, 10.491, 4.892], [7.334, 8.323, 8.956], [5.253, 5.546, 10.835], [9.391, 2.376, 10.807], [7.937, 8.326, 3.987], [2.782, 6.724, 6.043], [3.714, 0.101, 1.616], [0.284, 10.767, 2.104], [5.715, 8.263, 0.902], [7.617, 10.769, 1.506], [9.302, 8.094, 0.824], [5.38, 3.236, 8.95], [2.422, 7.971, 0.604], [8.128, 5.313, 9.616]], "O": [[0.617, 9.368, 4.442], [9.516, 6.82, 2.633], [1.87, 3.141, 7.567], [9.35, 8.879, 9.595], [9.779, 6.363, 10.606], [4.505, 0.313, 5.216], [6.645, 6.756, 4.732], [4.644, 2.444, 6.958], [1.381, 6.648, 10.186], [4.252, 7.476, 10.317], [0.1, 9.016, 7.46], [3.987, 8.796, 2.107], [4.277, 9.804, 8.434], [7.062, 10.131, 7.821], [6.606, 3.916, 10.81], [3.024, 9.916, 10.858], [4.958, 3.613, 2.447], [1.708, 3.072, 2.197], [7.448, 8.552, 1.988], [2.432, 3.546, 4.686], [7.882, 1.901, 1.323], [5.13, 1.238, 9.504], [8.389, 0.818, 9.701], [0.997, 6.713, 5.113], [9.233, 3.65, 9.164], [5.25, 6.384, 1.89], [6.537, 9.816, 10.622], [9.399, 7.735, 5.344], [10.521, 4.57, 4.043], [1.217, 3.896, 10.398], [8.618, 4.643, 6.526], [9.336, 10.479, 6.085], [10.027, 4.149, 1.137], [8.001, 10.585, 3.678], [1.371, 1.087, 5.787], [6.292, 5.059, 8.511], [8.434, 6.834, 8.005], [6.964, 1.597, 4.918], [7.215, 2.378, 7.583], [3.863, 4.382, 9.888], [0.439, 5.72, 7.683], [10.295, 1.207, 3.423], [5.568, 7.71, 7.623], [9.507, 10.111, 1.169], [2.627, 7.441, 8.025], [2.012, 0.386, 8.452], [5.974, 4.24, 5.534], [7.599, 4.362, 2.729], [3.525, 5.123, 7.075], [2.181, 0.241, 2.944], [10.435, 1.548, 8.118], [0.281, 1.376, 0.459], [6.098, 9.236, 4.66], [6.96, 6.948, 10.541], [5.635, 0.4, 2.283], [3.499, 8.655, 5.446], [0.721, 8.639, 1.622], [3.102, 1.633, 0.165], [1.688, 6.015, 1.869], [9.697, 2.368, 5.717], [3.846, 5.997, 4.213]]}}, "run_times": ["r²SCAN response to a field in our DFT code, 4 runs (97 to 100 atoms): 27 to 30 s each on one H100."]}